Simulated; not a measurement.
{"material": "amorphous Ta₂O₅ on monolayer MoS₂", "family": "amorphous insulators on monolayer channels", "design": {"channel": "MoS2", "host": "Ta", "guest": null, "share": 0.1, "nitrogen": 0}, "what": "one periodic stack of amorphous Ta₂O₅ and monolayer MoS₂, with two interfaces", "formula": "Mo12Ta30H8O79S24", "method": "A stack is periodic, with one perfect trigonal prismatic sheet of 12 formula units between the two faces of a film of the insulator. The film was melted and quenched alone by the learned potential PET-MAD, with every mass set to 25 u, and four hydrogens on each face, which extra anions balance (two H₂O in an oxide). Restraints kept it within 21 Å, the anions apart, and each hydrogen on an anion near its face. That potential, with D3's dispersion, laid the sheet on the film and set the stack's height. Then r²SCAN+rVV10 relaxed its atoms for up to about eight steps at Γ, and r²SCAN at one other k-point lined up the sheet and the film's middle by the potentials at their atoms. The insulator's edges are medians over 6 cells of the glass alone, which PET-MAD quenched and r²SCAN relaxed. They are from PBE0 with 1/ε∞ of exact exchange, in one snapshot of PET-MAD's zero-point and 300 K vibrations. The sheet is cut from the 2H crystal, as r²SCAN+rVV10 relaxes that. Its edges are the free sheet's in HSE06, each moved as spin–orbit coupling moves r²SCAN's. The code is our DFT code, but for the crystal, the spin–orbit shifts and the glass's ε∞, which are VASP's.", "check_against_measurements": {"summary": "This method failed its check, against 20 barriers for holes by photoemission on MoS₂ and WS₂ of one or more layers. A change of insulator was 1.31 eV off (root mean square), where 0.5 was allowed and predicting no change gives 1.28. The values were 1.0 eV off, and the worst, one each of TiO₂ and ZnO, 2.5 eV. Three changes of channel on silica were 0.95 eV off, against 0.57. Six conduction edges by internal photoemission were from 0.4 eV too low to 1.4 eV too high. These figures are from before hydrogen was tethered to the anions in the melt. The channel's gap, which the barrier for electrons subtracts, is unchecked, as are the density, the permittivity and the bonds.", "properties": {}}, "caveats": ["The barriers rest on the dipoles of the film's faces, which the potential and the assumed amount of hydrogen set, and the standard errors leave that out. The potential feels no long-range field, and nothing keeps a film unpolarised. So a stack's barriers are for the film's middle, between faces whose own can differ by 2 eV. An insulator that is grown on a sheet may meet it quite differently, and its screening of the sheet's gap isn't included.", "A stack has a gap if r²SCAN gives it over 0.3 eV at its one k-point. The others are averaged in, and the mean is unsound if they are the majority.", "By our own rule, a cell is partly crystallised if its cations' strongest Bragg peak is over half a perfect crystal's. Glassy ones have 0.15 to 0.4 of it, and some lie between.", "The hybrid's gaps of these glasses can miss those of real films by about 2 eV either way. Silica's is 9.9 eV against a measured 8.9 (Afanas'ev and Stesmans, 2000).", "The quick quench leaves defects in some films, such as molecules of water, or silicon with under four anions."], "this_stack": {"electron_barrier_ev": 0.966, "hole_barrier_ev": 2.625, "r2scan_gap_at_one_k_point_ev": 2.136}, "mean_of_all_stacks": {"electron_barrier_ev": 1.16, "hole_barrier_ev": 2.431, "percent_with_a_gap": 100.0}, "partly_crystallised": false, "strongest_bragg_peak_of_the_cations": 0.295, "closest_pair_across_without_hydrogen": {"atoms": "S–O", "angstrom": 3.11}, "hydrogens_on_no_anion": 0, "oxygens_with_two_or_more_hydrogens": 1, "quench_ps": 13.8, "structure_from_learned_potential": {"lattice_angstrom": [[11.0, 0.0, 0.0], [-5.5, 9.526, 0.0], [0.0, 0.0, 26.596]], "sites_fractional": [["Mo", 0.1696, 0.6637, 0.0458], ["S", 0.8363, 0.3304, 0.9875], ["S", 0.8357, 0.3288, 0.1044], ["Mo", 0.3354, 0.9958, 0.0455], ["S", 0.0029, 0.6635, 0.9876], ["S", 0.0041, 0.6645, 0.1045], ["Mo", 0.1689, 0.1621, 0.0455], ["S", 0.8361, 0.8291, 0.9876], ["S", 0.8369, 0.8311, 0.1044], ["Mo", 0.3363, 0.4977, 0.046], ["S", 0.0029, 0.1634, 0.9871], ["S", 0.003, 0.1631, 0.1039], ["Mo", 0.5011, 0.8287, 0.0453], ["S", 0.1697, 0.4969, 0.9874], ["S", 0.169, 0.4972, 0.1043], ["Mo", 0.5038, 0.33, 0.0462], ["S", 0.169, 0.9959, 0.9871], ["S", 0.1697, 0.9967, 0.1041], ["Mo", 0.6696, 0.6633, 0.0464], ["S", 0.3375, 0.331, 0.9881], ["S", 0.3356, 0.3297, 0.1036], ["Mo", 0.8358, 0.9962, 0.0455], ["S", 0.5036, 0.6627, 0.9874], ["S", 0.5023, 0.6642, 0.1044], ["Mo", 0.6687, 0.1629, 0.0455], ["S", 0.3351, 0.8293, 0.987], ["S", 0.3358, 0.8302, 0.104], ["Mo", 0.8372, 0.4969, 0.0464], ["S", 0.5022, 0.1635, 0.9872], ["S", 0.5022, 0.1622, 0.1041], ["Mo", 0.0034, 0.8301, 0.046], ["S", 0.6713, 0.4971, 0.9884], ["S", 0.6699, 0.4968, 0.1049], ["Mo", 0.0029, 0.3299, 0.0458], ["S", 0.6687, 0.996, 0.987], ["S", 0.6669, 0.9948, 0.1029], ["O", 0.3632, 0.1138, 0.6665], ["Ta", 0.5991, 0.0728, 0.5724], ["Ta", 0.7437, 0.726, 0.2995], ["Ta", 0.9804, 0.7103, 0.6013], ["O", 0.7289, 0.0103, 0.5545], ["Ta", 0.2366, 0.893, 0.4182], ["O", 0.9153, 0.2697, 0.371], ["O", 0.8254, 0.4798, 0.8738], ["O", 0.7995, 0.8562, 0.4957], ["Ta", 0.6819, 0.4762, 0.3979], ["O", 0.1761, 0.9426, 0.3547], ["O", 0.6578, 0.7216, 0.5964], ["O", 0.832, 0.546, 0.7892], ["Ta", 0.6604, 0.5724, 0.64], ["O", 0.9699, 0.5652, 0.5439], ["O", 0.2665, 0.2447, 0.8775], ["O", 0.7718, 0.1823, 0.4474], ["O", 0.0944, 0.9, 0.6499], ["O", 0.3166, 0.8139, 0.3731], ["Ta", 0.4674, 0.7912, 0.3513], ["Ta", 0.6534, 0.7259, 0.752], ["O", 0.1402, 0.2903, 0.4002], ["Ta", 0.3283, 0.4284, 0.3982], ["O", 0.293, 0.8115, 0.6768], ["O", 0.7379, 0.1439, 0.303], ["O", 0.7357, 0.5632, 0.3351], ["O", 0.3426, 0.3738, 0.2228], ["Ta", 0.9754, 0.5047, 0.8256], ["O", 0.6212, 0.5753, 0.7943], ["O", 0.9027, 0.9957, 0.6248], ["Ta", 0.3628, 0.7211, 0.8248], ["Ta", 0.9646, 0.21, 0.4353], ["O", 0.9735, 0.132, 0.7044], ["O", 0.4558, 0.8935, 0.5448], ["O", 0.2925, 0.2777, 0.5526], ["O", 0.165, 0.6389, 0.845], ["O", 0.004, 0.6073, 0.6625], ["Ta", 0.5561, 0.0856, 0.8034], ["Ta", 0.7676, 0.089, 0.6911], ["O", 0.2229, 0.7572, 0.471], ["O", 0.8592, 0.7364, 0.66], ["O", 0.3755, 0.0512, 0.4386], ["Ta", 0.8802, 0.8484, 0.4336], ["O", 0.55, 0.7878, 0.7886], ["O", 0.3102, 0.3592, 0.3262], ["O", 0.9476, 0.832, 0.5634], ["O", 0.0548, 0.8712, 0.446], ["O", 0.4341, 0.9129, 0.8405], ["O", 0.1056, 0.7683, 0.7392], ["O", 0.1763, 0.7785, 0.5815], ["Ta", 0.2049, 0.2601, 0.2715], ["O", 0.0691, 0.3173, 0.584], ["Ta", 0.8692, 0.4058, 0.5066], ["O", 0.2038, 0.2241, 0.6453], ["O", 0.5974, 0.9675, 0.3784], ["O", 0.1247, 0.0175, 0.7318], ["O", 0.8621, 0.7827, 0.7474], ["O", 0.6524, 0.2942, 0.3734], ["O", 0.0195, 0.3856, 0.4824], ["O", 0.6093, 0.7335, 0.3422], ["O", 0.7072, 0.1163, 0.8444], ["Ta", 0.0544, 0.9472, 0.309], ["O", 0.5564, 0.4709, 0.8868], ["Ta", 0.7987, 0.8844, 0.5668], ["Ta", 0.275, 0.7386, 0.535], ["O", 0.5647, 0.2578, 0.8195], ["Ta", 0.9634, 0.9413, 0.6898], ["O", 0.4991, 0.3985, 0.6244], ["Ta", 0.0755, 0.2905, 0.6525], ["O", 0.0045, 0.5149, 0.7497], ["O", 0.7889, 0.4511, 0.4536], ["O", 0.0203, 0.1043, 0.3138], ["O", 0.7815, 0.9151, 0.2733], ["O", 0.9379, 0.7918, 0.2695], ["O", 0.6225, 0.6205, 0.2472], ["Ta", 0.8992, 0.6245, 0.7239], ["O", 0.6793, 0.1178, 0.7453], ["O", 0.9562, 0.338, 0.8332], ["O", 0.7203, 0.4976, 0.6961], ["O", 0.4034, 0.6129, 0.8677], ["O", 0.4604, 0.1381, 0.5755], ["O", 0.3953, 0.0164, 0.7567], ["O", 0.7341, 0.257, 0.5471], ["Ta", 0.718, 0.1697, 0.377], ["Ta", 0.8668, 0.111, 0.2705], ["O", 0.893, 0.8441, 0.3573], ["O", 0.1793, 0.4778, 0.6745], ["Ta", 0.1741, 0.635, 0.7052], ["O", 0.7468, 0.6553, 0.4288], ["Ta", 0.3619, 0.2185, 0.61], ["O", 0.4423, 0.7986, 0.2815], ["O", 0.5671, 0.6312, 0.6942], ["O", 0.3615, 0.6057, 0.3827], ["O", 0.3182, 0.442, 0.4691], ["O", 0.887, 0.0228, 0.417], ["O", 0.6243, 0.0463, 0.6406], ["O", 0.1973, 0.0854, 0.2619], ["O", 0.2611, 0.5651, 0.5439], ["O", 0.0507, 0.2783, 0.2507], ["Ta", 0.1913, 0.3561, 0.525], ["O", 0.884, 0.2642, 0.6607], ["Ta", 0.6592, 0.4537, 0.8387], ["O", 0.7519, 0.9093, 0.7096], ["O", 0.2924, 0.6508, 0.7598], ["O", 0.0614, 0.1864, 0.4934], ["O", 0.8179, 0.1091, 0.2023], ["O", 0.7799, 0.556, 0.5943], ["Ta", 0.2518, 0.9556, 0.7078], ["O", 0.4921, 0.4092, 0.405], ["H", 0.4983, 0.7816, 0.2577], ["H", 0.5353, 0.5353, 0.2393], ["H", 0.3383, 0.3628, 0.1865], ["H", 0.7428, 0.0284, 0.1859], ["H", 0.2149, 0.29, 0.8675], ["H", 0.8085, 0.1885, 0.8444], ["H", 0.3611, 0.3212, 0.8835], ["H", 0.4665, 0.5752, 0.8743]]}, "structure_after_r2scan": {"lattice_angstrom": [[11.0, 0.0, 0.0], [-5.5, 9.526, 0.0], [0.0, 0.0, 26.596]], "sites_fractional": [["Mo", 0.2094, 0.6597, 0.044], ["S", 0.8764, 0.3268, 0.9853], ["S", 0.8763, 0.3264, 0.1029], ["Mo", 0.3763, 0.9933, 0.0439], ["S", 0.0424, 0.6595, 0.9853], ["S", 0.0434, 0.6601, 0.1029], ["Mo", 0.2089, 0.1591, 0.0443], ["S", 0.8758, 0.826, 0.9856], ["S", 0.8766, 0.8266, 0.1031], ["Mo", 0.3761, 0.4936, 0.0441], ["S", 0.0427, 0.1595, 0.9854], ["S", 0.043, 0.1598, 0.1031], ["Mo", 0.5425, 0.8261, 0.0441], ["S", 0.2092, 0.4928, 0.9852], ["S", 0.2091, 0.4931, 0.1029], ["Mo", 0.5437, 0.3269, 0.0444], ["S", 0.2093, 0.9932, 0.9853], ["S", 0.2097, 0.9928, 0.1029], ["Mo", 0.7094, 0.6597, 0.0445], ["S", 0.3763, 0.3262, 0.9861], ["S", 0.376, 0.3266, 0.1027], ["Mo", 0.8765, 0.9931, 0.0443], ["S", 0.5432, 0.6598, 0.9856], ["S", 0.5424, 0.6598, 0.1032], ["Mo", 0.7098, 0.1602, 0.044], ["S", 0.3762, 0.8263, 0.9851], ["S", 0.3758, 0.8265, 0.1027], ["Mo", 0.8764, 0.4931, 0.0444], ["S", 0.5433, 0.1606, 0.9852], ["S", 0.5431, 0.1595, 0.1028], ["Mo", 0.043, 0.8264, 0.0442], ["S", 0.7103, 0.4936, 0.9861], ["S", 0.7099, 0.4933, 0.1033], ["Mo", 0.0427, 0.3262, 0.0442], ["S", 0.7097, 0.993, 0.9855], ["S", 0.709, 0.9927, 0.1026], ["O", 0.3393, 0.1018, 0.6665], ["Ta", 0.5775, 0.0639, 0.5718], ["Ta", 0.75, 0.7624, 0.3025], ["Ta", 0.9561, 0.6921, 0.6027], ["O", 0.7065, 0.9986, 0.5572], ["Ta", 0.23, 0.8935, 0.4201], ["O", 0.8981, 0.2352, 0.3543], ["O", 0.8026, 0.4665, 0.8751], ["O", 0.8031, 0.8748, 0.4968], ["Ta", 0.6817, 0.4972, 0.3969], ["O", 0.1831, 0.95, 0.3549], ["O", 0.6406, 0.7095, 0.5958], ["O", 0.8154, 0.5475, 0.7929], ["Ta", 0.6378, 0.5616, 0.6419], ["O", 0.9427, 0.5475, 0.5454], ["O", 0.2551, 0.2408, 0.8663], ["O", 0.7809, 0.2246, 0.4345], ["O", 0.0723, 0.8876, 0.651], ["O", 0.3013, 0.8014, 0.3773], ["Ta", 0.4648, 0.8035, 0.3525], ["Ta", 0.6301, 0.7182, 0.7524], ["O", 0.1326, 0.3418, 0.3963], ["Ta", 0.3304, 0.4431, 0.4015], ["O", 0.2682, 0.7975, 0.6786], ["O", 0.7181, 0.1662, 0.2929], ["O", 0.7284, 0.5904, 0.3346], ["O", 0.352, 0.3896, 0.2252], ["Ta", 0.9536, 0.4952, 0.8278], ["O", 0.6002, 0.5692, 0.7943], ["O", 0.8891, 0.9876, 0.6244], ["Ta", 0.341, 0.713, 0.8268], ["Ta", 0.9576, 0.2237, 0.4281], ["O", 0.9482, 0.1211, 0.7046], ["O", 0.4335, 0.884, 0.5462], ["O", 0.2617, 0.2571, 0.553], ["O", 0.1439, 0.6293, 0.8471], ["O", 0.9779, 0.5938, 0.6647], ["Ta", 0.5325, 0.0768, 0.8054], ["Ta", 0.7406, 0.0797, 0.692], ["O", 0.1989, 0.7508, 0.4735], ["O", 0.8371, 0.7253, 0.6618], ["O", 0.3754, 0.0446, 0.4418], ["Ta", 0.8816, 0.8673, 0.4337], ["O", 0.5242, 0.7804, 0.7876], ["O", 0.3238, 0.3676, 0.332], ["O", 0.9232, 0.8125, 0.5646], ["O", 0.0561, 0.8899, 0.4466], ["O", 0.409, 0.9047, 0.8421], ["O", 0.0823, 0.7584, 0.7403], ["O", 0.1518, 0.7583, 0.5837], ["Ta", 0.2199, 0.2779, 0.2756], ["O", 0.0452, 0.2978, 0.5826], ["Ta", 0.8492, 0.3973, 0.5031], ["O", 0.1798, 0.2111, 0.6461], ["O", 0.5736, 0.9926, 0.3747], ["O", 0.1034, 0.0086, 0.7323], ["O", 0.8402, 0.7782, 0.7481], ["O", 0.6581, 0.3255, 0.365], ["O", 0.0055, 0.3794, 0.4836], ["O", 0.6261, 0.7781, 0.3502], ["O", 0.6837, 0.1028, 0.8452], ["Ta", 0.0676, 0.9645, 0.3081], ["O", 0.545, 0.4736, 0.8885], ["Ta", 0.7825, 0.8761, 0.5678], ["Ta", 0.2537, 0.7266, 0.5361], ["O", 0.5434, 0.2495, 0.8209], ["Ta", 0.9427, 0.9319, 0.6906], ["O", 0.4736, 0.3904, 0.6249], ["Ta", 0.0506, 0.2769, 0.6519], ["O", 0.9777, 0.5043, 0.7512], ["O", 0.7848, 0.4661, 0.4516], ["O", 0.0425, 0.1235, 0.3176], ["O", 0.7924, 0.9552, 0.282], ["O", 0.9339, 0.8157, 0.2687], ["O", 0.613, 0.6638, 0.2527], ["Ta", 0.8755, 0.616, 0.7259], ["O", 0.6561, 0.111, 0.7465], ["O", 0.9323, 0.327, 0.8328], ["O", 0.6963, 0.487, 0.6987], ["O", 0.3895, 0.6118, 0.8696], ["O", 0.4421, 0.1325, 0.5763], ["O", 0.3731, 0.0055, 0.7569], ["O", 0.7111, 0.2433, 0.5405], ["Ta", 0.7027, 0.1846, 0.3642], ["Ta", 0.8836, 0.1512, 0.2801], ["O", 0.9053, 0.8633, 0.3582], ["O", 0.1516, 0.4638, 0.675], ["Ta", 0.1488, 0.6212, 0.7073], ["O", 0.7485, 0.6761, 0.429], ["Ta", 0.3393, 0.2086, 0.6104], ["O", 0.429, 0.7894, 0.2834], ["O", 0.5436, 0.6214, 0.695], ["O", 0.3854, 0.6261, 0.3901], ["O", 0.3101, 0.4331, 0.4719], ["O", 0.8716, 0.0322, 0.4153], ["O", 0.5991, 0.0389, 0.6408], ["O", 0.2098, 0.1011, 0.2621], ["O", 0.2398, 0.5521, 0.5432], ["O", 0.073, 0.3141, 0.263], ["Ta", 0.1691, 0.3442, 0.5237], ["O", 0.8595, 0.2511, 0.6594], ["Ta", 0.6389, 0.4472, 0.84], ["O", 0.7269, 0.9003, 0.7081], ["O", 0.2658, 0.6377, 0.7618], ["O", 0.0551, 0.1868, 0.4828], ["O", 0.8621, 0.1512, 0.2089], ["O", 0.7569, 0.5383, 0.598], ["Ta", 0.2298, 0.944, 0.7083], ["O", 0.4947, 0.4229, 0.4103], ["H", 0.4831, 0.7721, 0.2584], ["H", 0.5498, 0.5681, 0.2423], ["H", 0.3608, 0.3779, 0.1895], ["H", 0.7799, 0.0777, 0.1923], ["H", 0.1911, 0.2738, 0.8583], ["H", 0.7841, 0.1775, 0.8438], ["H", 0.331, 0.3165, 0.8848], ["H", 0.4527, 0.5742, 0.8763]]}, "definitions": "The barrier for holes is the channel's valence edge less the insulator's, and that for electrons is the insulator's conduction edge less the channel's. By our own rule, the glass's valence edge passes over one filled level for every 20 anions, which in oxides usually puts it 0.2 to 0.7 eV under the highest, and with nitrogen can put it further. Its conduction edge passes over up to as many empty levels that are spread over fewer than ten atoms.", "run_times": ["r²SCAN and HSE06 on the channel in our DFT code, 2 runs (3 to 12 atoms): 8 to 30 s each on 16 vCPUs (AMD EPYC, Intel Xeon).", "melt, quench and vibrations of the glass with PET-MAD, 6 runs (98 atoms): 900 to 1,981 s each on 4 vCPUs (AMD EPYC, Intel Xeon).", "r²SCAN relaxation of the glass in our DFT code, 6 runs (98 atoms): 135 to 507 s each on 16 vCPUs (AMD EPYC, Intel Xeon).", "levels of the glass in our DFT code, once with HSE06 and twice with dielectric-dependent PBE0, 6 runs (98 atoms): 205 to 414 s each on 16 vCPUs (AMD EPYC).", "melt and quench of the film with PET-MAD, 16 runs (117 atoms): 723 to 2,313 s each on 4 vCPUs (AMD EPYC, Intel Xeon).", "relaxation of the sheet on the film with PET-MAD and D3, 16 runs (153 atoms): 274 to 653 s each on 4 vCPUs (AMD EPYC, Intel Xeon).", "r²SCAN+rVV10 relaxation of the stack in our DFT code, 16 runs (153 atoms): 65 to 194 s each on 16 vCPUs (AMD EPYC, Intel Xeon)."]}